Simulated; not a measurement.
{"formula": "Zr6PtBi", "space_group": "Pm-3", "property": "orbital make-up of the electronic states", "method": {"name": "r²SCAN, with Löwdin's projections of the states", "program": "our DFT code", "known_error": "In our tests on 61 crystals, our DFT code and VASP agreed within 0.05 eV on a centre and 1 point on a share nine times in ten, but another choice of orbitals often changes a share by 10 to 60% of itself, and typically moves a centre by 0.1 eV, or by 0.3 for an early metal's d and 0.7 for a metal's p."}, "notes": ["Our DFT code projects the states on free atoms' orbitals, made orthogonal by Löwdin's method, and our own script averages over energy, so counts and shares are approximate.", "A shell's centre is the mean energy of the middle 80% of its filled states, over all its element's atoms, and its marks are the means around their 10% and 90% points. Its count includes its share of the bonds, so a formally empty shell has one too.", "Energies are from the Fermi level, and states are counted down to −12 eV, or −17 for Zr 4d, Bi 6s and Bi 6p. A shell may have gaps between its marks, so its centre is a mean and needn't be a level. Weight in a distant band can pull a mark far out, and the centre too.", "Densities of states are of both spins, and are converged to about 5%, except beside narrow peaks and in dips. Those at the Fermi level are averaged over about 0.1 eV, so beside a steep edge they take in its tail.", "The rest of the states lies in shells that aren't named, such as most elements' outer s, or in no orbital, as between the atoms. Most metals' empty p shells aren't projected on, so their neighbours' counts and shares take in part of that weight.", "These states are calculated without spin–orbit coupling, which would split Bi 6p and Pt 5d."], "values": {"filled_shells": {"Zr 4d": {"electrons_per_atom": 3.2, "centre_eV": -1.46, "lower_mark_eV": -4.0, "upper_mark_eV": -0.3}, "Pt 5d": {"electrons_per_atom": 8.8, "centre_eV": -3.46, "lower_mark_eV": -3.9, "upper_mark_eV": -2.3}, "Bi 6s": {"electrons_per_atom": 1.5, "centre_eV": -11.97, "lower_mark_eV": -12.1, "upper_mark_eV": -9.8}, "Bi 6p": {"electrons_per_atom": 3.5, "centre_eV": -3.85, "lower_mark_eV": -4.8, "upper_mark_eV": -2.0}}, "states_at_the_fermi_level_per_eV_per_atom": 0.56, "mean_states_per_eV_per_atom_in_ranges_from_the_fermi_level": {"−1.5 to 0 eV": 1.2, "−0.3 to 0 eV": 1.09, "0 to 0.3 eV": 0.45, "0 to 1.5 eV": 0.89}, "shares_at_the_fermi_level_percent": {"Zr 4d": 81, "Bi 6p": 3, "Pt 5d": 2, "the rest": 13}, "states_at_the_fermi_level_per_eV_per_atom_of_its_element": {"Zr 4d": 0.6, "Pt 5d": 0.11, "Bi 6s": 0.022, "Bi 6p": 0.12}}, "structure": {"cell": {"a": 5.558}, "sites": [["Zr", "6f", 0.239, 0, 0.5], ["Pt", "1a", 0, 0, 0], ["Bi", "1b", 0.5, 0.5, 0.5]], "relaxed_in": "r²SCAN", "starting_structure": "a calculated one from the Alexandria database"}, "ground_state": {"method": "r²SCAN", "program": "our DFT code", "energy_above_hull_meV_per_atom": 54, "magnetic_order": "none"}, "notes_on_the_results": {"notes": ["Within 1.5 eV of the Fermi level the density of states, per eV and atom and averaged over about 0.1 eV, is highest (1.55) at +0.75 eV. It stays above half of that from +0.53 to +1.23 eV. Within 1.5 eV of the Fermi level it is lowest (0.43) at +0.10 eV."]}, "run_times": {"this_property": ["Our DFT code, r²SCAN single point with density of states (8 atoms, 7×7×7 k-mesh, 12×12×12 k-mesh for the density of states): 68 s on 4 vCPUs (Intel Xeon)."]}}